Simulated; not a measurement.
{"formula": "Nb2NiS6", "space_group": "C2/m", "property": "optical response and colour of a metal", "method": {"name": "r²SCAN+rVV10", "program": "dft", "known_error": "In our tests on 21 metals, its reflectance near 633 nm missed the measured one by 4 percentage points in the median, but by 19 to 28 in copper, TiN and AuAl₂, and in an earlier test by 38 in VN."}, "notes": ["The spectrum is that of independent particles, without local fields or spin–orbit coupling. The free electrons' damping isn't calculated, but taken as 0.1 eV. The transitions between bands are smeared by 0.1 eV, and their lifetimes, which would smooth peaks and dips, are left out.", "A reflectance is a flat surface's at normal incidence, and the colour is that of its mirror reflection in daylight. They and ε are means over polarisations. The film is free-standing and has that mean ε, and the sunlight is AM1.5G. The sphere is far smaller than the wavelength, and a value for a range is a mean over photon energy.", "Local fields would change ε most for light polarised perpendicular to its layers.", "The lowest plasmon is taken as the first energy at which ε₁ rises through zero with an ε₂ under 2, or under 5 if that zero is sharp. The strongest peak of energy loss can lie far higher. Over 8 eV ε₁ often grazes zero, so the plasmon can be many eV wide, and another zero could have counted. Its energy hasn't been tested against measurement."], "values": {"unscreened_plasma_energy_of_free_electrons_eV": 1.85, "least_unscreened_plasma_energy_over_polarisations_eV": 0.23, "polarisation_of_plasmon_and_onset": "in the direction in which the crystal conducts best", "lowest_plasmon_eV": 21.52, "interband_onset_eV": null, "reflectance_percent": {"450 nm": 35, "550 nm": 36, "633 nm": 35, "650 nm": 35}, "permittivity_at_633_nm": {"ε1": 12, "ε2": 7.5}, "interband_ε2": {"0.5 eV": 2.6, "0.75 eV": 4.9, "1 eV": 3.5, "1.25 eV": 6.3, "1.5 eV": 4.5, "2 eV": 7.8, "3 eV": 8.3, "5 eV": 12}, "colour_CIELAB": {"L*": 66, "a*": 0, "b*": 1, "C*": 1}, "sunlight_absorbed_by_an_opaque_piece_percent": 65, "daylight_through_a_10_nm_film_percent": 40, "width_of_hyperbolic_range_eV": 0.24, "absorption_of_a_small_sphere_in_water_um2_per_um3": {"400 to 700 nm": 8.9, "700 to 1350 nm": 3.7}, "mean_interband_ε2_from_800_to_2500_nm": 4.5}, "structure": {"cell": {"a": 11.901, "b": 3.283, "c": 9.881, "beta": 117.76}, "sites": [["Ni", "2a", 0, 0, 0], ["Nb", "4i", 0.3178, 0, 0.7115], ["S", "4i", 0.0065, 0, 0.2256], ["S", "4i", 0.2071, 0, 0.1171], ["S", "4i", 0.3418, 0, 0.4619]], "relaxed_in": "r²SCAN+rVV10", "starting_structure": "a calculated one from the Open Quantum Materials Database"}, "ground_state": {"method": "r²SCAN+rVV10", "program": "dft", "energy_above_hull_meV_per_atom": 14, "magnetic_order": "none"}, "notes_on_the_results": {"notes": ["The free electrons' plasma energy is 1.85 eV (3.0 along b, 1.2 nearly perpendicular to the ab plane and 0.2 at 9° from a). The plasmon is given for light polarised in the direction in which the crystal conducts best. That polarisation's ε₁ first rises through zero at 1.01 eV, but with an ε₂ of 5.9 that is too damped to count as a plasmon. The lowest zero that is sharp, or has little loss, is the plasmon at 21.52 eV.", "Up to 8 eV, the mean ε₂ of the transitions between bands has local peaks of 9.3 at 2.6 eV and 12 at 4.4 eV. For light polarised in the direction in which the crystal conducts best, the ε₂ of the transitions between bands is already over 1 at 0.3 eV, the lowest energy that is looked at, so no onset is given. A clear window, in which it stays under 1 just above the plasmon, is looked for only where the plasmon lies under 5 eV.", "At 633 nm, by axis, ε is 11 + 7.1i along b, 11 + 4.0i at 16° from a and 16 + 11i at 43° from c. Depending on the polarisation, the reflectance runs from 30 to 42%, a contrast of 12 points.", "Between 0.5 and 5 eV, a small sphere of it in water absorbs with its most prominent peak at 0.99 eV, where its cross-section for each volume is 5.0 μm² per μm³ and ε is −0.59 + 6.3i for the polarisation that absorbs most. By 5 eV that cross-section has risen further, to 35. The sphere's plasmon needs ε₁ near −3.5 and a small ε₂.", "From 0.3 eV, the lowest energy that is looked at, to 0.54 eV the crystal is hyperbolic: ε₁ is negative for one polarisation and positive for another, and in both larger in size than ε₂. The loss matters least at 0.44 eV, where ε is −31 + 19i along b and 9.7 + 0.37i at 21° from a. Its upper end is set by the negative ε₁, and just beyond it ε is −11 + 13i along b."]}, "run_times": {"this_property": ["r²SCAN+rVV10 single point with independent-particle optics (9 atoms, 400 k-points, 106 bands, k·p interpolation between the k-points): 29 s on 16 vCPUs (AMD EPYC)."]}}